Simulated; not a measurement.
{"formula": "NbVF6", "space_group": "P-1", "property": "refractive index and optical absorption", "method": {"name": "r²SCAN+U by independent particles, moved to HSE06's gap, without excitons, local fields, phonons or spin–orbit coupling", "program": "dft", "known_error": "We have no test on magnets, and in our tests on 54 other crystals with direct gaps over 1.2 eV, it missed the refractive index measured below the gap by 3% on average."}, "notes": ["HSE06 can hold up moments and open a false gap in a compound that is really a metal, as many with one d electron or a mixed valence are.", "The onsets share the error of HSE06's gap. In our tests on 44 magnetic insulators of 3d metals, HSE06 missed the measured gap, mostly an edge of absorption, by 0.7 eV on average, and was usually too wide.", "Coordinates of k are in the reciprocal axes of the conventional cell.", "The remaining notes are on the crystal's structure and ground state.", "r²SCAN+U can choose the wrong magnetic order, or give one to a crystal that really has none."], "caution": "Some of these results are doubtful; see the notes after them.", "structure": {"cell": {"a": 5.246, "b": 5.258, "c": 5.531, "alpha": 64.71, "beta": 63.35, "gamma": 61.99}, "sites": [["Nb", "1a", 0, 0, 0], ["V", "1h", 0.5, 0.5, 0.5], ["F", "2i", 0.1474, 0.341, 0.7678], ["F", "2i", 0.2277, 0.8493, 0.2681], ["F", "2i", 0.3723, 0.7544, 0.7576]], "relaxed_in": "r²SCAN+U (U = 1 eV on V)", "starting_structure": "a calculated one from the Materials Project"}, "values": {"refractive_index_at_long_wavelengths": 1.81, "electronic_permittivity": 3.27, "refractive_index_at_589_nm": 1.94, "refractive_index_at_589_nm_by_polarisation": {"at 16° from b": 1.66, "at 55° from c": 1.94, "at 39° from c": 2.18}, "birefringence_at_long_wavelengths": 0.078, "birefringence_at_589_nm": 0.517, "abbe_number": null, "onset_of_direct_absorption_at_1_per_μm_eV": 1.82, "onset_above_band_gap_eV": 0.06, "onset_of_direct_absorption_at_10_per_μm_eV": 1.96, "direct_absorption_at_589_nm_per_μm": 3.4, "efficiency_of_an_ideal_solar_cell_0.5_μm_thick_by_direct_absorption_percent": 20.3}, "ground_state": {"method": "r²SCAN+U", "program": "dft", "energy_above_hull_meV_per_atom": 0, "magnetic_order": "ferromagnetic"}, "notes_on_the_results": {"notes": ["Every transition is moved up by 1.19 eV, which makes the least direct gap 1.80 eV, as in HSE06. The band gap in HSE06 is 1.75 eV, and without phonons nothing is absorbed between the two.", "The transition across r²SCAN+U's least direct gap, at a point near k = (0.5, 0.14, 0.63), is forbidden or nearly so: its Kane energy 2|p|²/m is under 0.01 eV. No transition at that point up to 3.0 eV higher has a mean Kane energy of 1 eV.", "Some polarisation reaches 1 per μm at 1.80 eV, and at 1.89 eV all of them do, a spread of 0.08 eV.", "Up to 9 eV, the mean ε₂, smoothed, has 5 peaks, of which the lowest in energy and the most prominent are 1.5 at 2.0 eV, 8.5 at 2.5 eV, 0.42 at 4.9 eV and 2.1 at 8.5 eV.", "Light of 589 nm lies above the direct gap, so the index there is the real part of a complex one, which we haven't tested and which can change fast with the wavelength. The mean index doesn't rise from 656 nm to 486, where it is 2.39 and 1.62, so it has no Abbe number.", "Sunlight (AM1.5G) offers 20.9 mA/cm² above the band gap of 1.75 eV, of which a film 500 nm thick on a mirror, with no reflection at its front, absorbs 15.2. With only the radiative loss of a perfect absorber with that gap, a film's efficiency would be 20.3%. That is as uncertain as the absorption near the edge.", "The shift exceeds the gap that it corrects, so the strength of the absorption near the edge is uncertain. Where that absorption is strong, the index is uncertain too, even at long wavelengths. In a magnet one shift for all transitions is crude, and those within an ion's own shell, which colour many such crystals, are missing.", "The remaining notes are on the crystal's structure and ground state.", "The crystal's relaxation began in space group R-3 with 8 atoms in the primitive cell, and didn't keep that symmetry.", "The crystal has moments on Nb, which has no U, and in our tests on such compounds the gap in r²SCAN+U was typically a third of HSE06's."]}, "run_times": {"this_property": ["HSE06 single point with band energies (8 atoms, 4×4×4 k-mesh, bands at 5 k-points, spin-polarised): 68 s on 16 vCPUs (AMD EPYC).", "r²SCAN+U single point with independent-particle optics, 2 runs (8 atoms, 7×7×7 k-mesh, spin-polarised): 44 s (1 k-point for the optics, 22 empty bands) and 1.7 min (36 empty bands) on 16 vCPUs.", "Together these used 57 vCPU-minutes."]}}